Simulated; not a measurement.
{"formula": "ZrNi15Sb4", "space_group": "P4/mmm", "property": "Bader charges", "method": {"name": "r²SCAN, with Bader's analysis of the density", "program": "our DFT code", "known_error": "In our tests on over 100 crystals, our DFT code's and VASP's mean charges of an element differed by 0.01 e in the median, and by about 0.3 e at most, in perchlorates, where our DFT code's match a calculation with all the electrons."}, "notes": ["Sites are numbered by element in the order of the structure's list, and are given only where an element's atoms differ by 0.05 e or more.", "A Bader charge is not an oxidation state: in a salt it's usually smaller, and in an alloy it also counts how the atoms share the space.", "Our own script averages the atoms' charges, and gives any maximum of the density on a bond between two like atoms of a non-metal or metalloid to those atoms.", "Electrons between the atoms, as in an electride, count as an atom's unless the density has a maximum there.", "The values leave out spin–orbit coupling."], "caution": "The crystal's structure or ground state is in some doubt; see the notes after the results.", "structure": {"cell": {"a": 3.704, "c": 18.417}, "sites": [["Zr", "1a", 0, 0, 0], ["Ni", "1c", 0.5, 0.5, 0], ["Ni", "2e", 0, 0.5, 0.5], ["Ni", "2h", 0.5, 0.5, 0.2013], ["Ni", "2h", 0.5, 0.5, 0.3999], ["Ni", "4i", 0, 0.5, 0.101], ["Ni", "4i", 0, 0.5, 0.3001], ["Sb", "2g", 0, 0, 0.2005], ["Sb", "2g", 0, 0, 0.4001]], "relaxed_in": "r²SCAN", "starting_structure": "a calculated one from the Alexandria database"}, "values": {"mean_charges_e": {"Zr": 1.58, "Ni": -0.18, "Sb": 0.29}, "charges_of_unlike_sites_e": {"Ni1": -0.49, "Ni2": -0.1, "Ni3": -0.11, "Ni4": -0.1, "Ni5": -0.31, "Ni6": -0.1}, "mean_basin_volumes_Å3": {"Zr": 11.9, "Ni": 11.7, "Sb": 16.3}}, "ground_state": {"method": "r²SCAN", "program": "our DFT code", "energy_above_hull_meV_per_atom": 49, "magnetic_order": "ferromagnetic", "kind_of_order_is_decided_in_this_method": false}, "notes_on_the_results": {"notes": ["The remaining notes are on the crystal's structure and ground state.", "The magnetic order is undecided, since the lowest states are too close to rank with confidence. DFT often gives a metal weak moments that the real one lacks, so this one's may not be real."]}, "run_times": {"this_property": ["Our DFT code, r²SCAN single point with Bader charges (20 atoms, 900 k-points, spin-polarised): 2.5 min on 16 vCPUs (AMD EPYC)."]}}